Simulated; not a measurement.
{"formula": "Bi3InS6", "space_group": "Cmc2_1", "property": "piezoelectric response", "method": {"name": "r²SCAN+rVV10, from the Berry phases and stresses of strained cells, the Born charges and the vibrations at Γ, at 0 K, with the response to a field in r²SCAN", "program": "dft", "known_error": "In our tests of r²SCAN on three crystals like wurtzite, d₃₃ was 2 to 20% from the measured one, and a soft crystal's coefficients, or those whose electrons' and atoms' parts largely cancel, can be much further off."}, "notes": ["The coefficients are the independent ones of one domain, in Voigt's notation, with x along a and y in the plane of a and b. e is for a held strain, and d for a free crystal. Both change sign in the inverted crystal.", "The values leave out spin–orbit coupling.", "The remaining notes are on the crystal's structure and ground state.", "Without spin–orbit coupling, the gap in r²SCAN+rVV10 of a compound of Pb, Bi or Po can be far wider than the real one, as it is in PbTe and Bi₂Te₃.", "With spin–orbit coupling a gap in r²SCAN+rVV10 is usually too narrow, so it needn't be nearer the real one than the gap without."], "caution": "Some of these results are doubtful; see the notes after them.", "values": {"largest_longitudinal_e_C_per_m2": 2.57, "largest_longitudinal_d_pC_per_N": null, "largest_shear_d_pC_per_N": null, "size_of_hydrostatic_d_pC_per_N": 18.0, "largest_longitudinal_g_mV_m_per_N": 68.3, "largest_thickness_coupling_k2_percent": 7.6, "largest_shear_thickness_coupling_k2_percent": 34.4, "largest_clamped_film_e31f_C_per_m2": 4.3, "largest_harvesting_figure_GPa": 16.8, "e_C_per_m2": {"e15": -2.71, "e24": -0.64, "e31": -1.62, "e32": -1.24, "e33": 0.79}, "d_pC_per_N": null, "elastic_constants_GPa": {"C11": 91.3, "C12": 30.0, "C13": 53.2, "C22": 87.7, "C23": 41.5, "C33": 108, "C44": 19.3, "C55": 12.6, "C66": 12.9}}, "structure": {"cell": {"a": 11.064, "b": 13.673, "c": 6.662}, "sites": [["Bi", "4a", 0, 0.0997, 0], ["Bi", "8b", 0.1879, 0.3968, 0.0693], ["In", "4a", 0, 0.3024, 0.6058], ["S", "4a", 0, 0.2775, 0.2459], ["S", "4a", 0, 0.4632, 0.7747], ["S", "8b", 0.1617, 0.03, 0.2828], ["S", "8b", 0.1707, 0.2299, 0.7981]], "relaxed_in": "r²SCAN+rVV10", "starting_structure": "a calculated one from the Alexandria database"}, "ground_state": {"method": "r²SCAN+rVV10", "program": "dft", "energy_above_hull_meV_per_atom": 61, "magnetic_order": "none"}, "notes_on_the_results": {"notes": ["Strain coefficients, for a free crystal, as calculated but too unsure to count: d₁₅ = −215, d₂₄ = −33.2, d₃₁ = −28.2, d₃₂ = −17.7 and d₃₃ = 27.8 pC/N.", "The longitudinal e is largest in size along (x, y, z) = (0.84, 0.00, 0.55), at −2.57 C/m². Of that, −0.18 comes from the electrons with the atoms held, and −2.39 from the atoms' shifts.", "A plate's most nearly longitudinal thickness vibration has a coupling k² of up to 7.6%, with the plate's normal along (x, y, z) = (0.81, 0.00, 0.58). Along it, the static permittivity with the cell held is 102, and the stiffness against stretching is 87 GPa. A shear thickness vibration's k² is up to 34.4%, with the normal along a. Its motion is along (x, y, z) = (0.00, 0.00, 1.00), with an e of 2.71 C/m² in size and a stiffness at zero field of 12.6 GPa. The static permittivity along that normal is 126.", "In a film that its substrate holds in the plane, the transverse coefficient e₃₁,f, which is the charge on its faces for a stretch in the plane, is up to 4.30 C/m² in size, with the film's normal along (x, y, z) = (0.91, 0.00, 0.42). With that normal, e₃₁,f is +4.30 C/m² for a stretch along (x, y, z) = (−0.42, 0.00, 0.91), against +0.68 for one across that. Of the +4.30, +0.40 comes from the electrons with the atoms held, and +3.90 from the atoms' shifts. The harvesting figure e₃₁,f²/ε is up to 16.8 GPa, with the normal along (x, y, z) = (0.87, 0.00, 0.49), where e₃₁,f is 4.22 C/m² in size and the film's relative permittivity is 120.", "The strain coefficients d are too unsure to count one by one, since together they would change by more than a quarter with C₁₁, C₂₂, … C₆₆ each 1 GPa stiffer and the vibrations stiffer by their likely error. Most of that change comes from the vibrations, the lowest of which is at 22 cm⁻¹. So stiffened, the largest longitudinal d would be 64.2 pC/N and the largest shear coefficient would be 153 pC/N. A plate's largest voltage coefficient g is less sensitive, and is 68.3 mV m/N in size, with the field along (x, y, z) = (0.76, 0.00, 0.65). The hydrostatic coefficient, which is the polarisation that an equal pressure on all sides gives, is less sensitive, and is 18.0 pC/N in size. For a field along the polar axis, in whichever sense gives the larger result, the least of the three principal strain coefficients is −27.8 pC/N.", "Those oversensitive figures came out as follows: the largest longitudinal d 88.8 pC/N and the largest shear coefficient 215.3 pC/N."]}, "run_times": {"this_property": ["r²SCAN+rVV10 finite-difference Γ-point phonons with their ground state (20 atoms, 32 k-points): 3.7 min on 16 vCPUs (Intel Xeon).", "r²SCAN DFPT permittivity and Born charges with their ground state (20 atoms, 32 k-points, further k-points of its own for the field's response): 59 s on 16 vCPUs (AMD EPYC).", "r²SCAN+rVV10 single point with Berry-phase polarisation, 7 runs (20 atoms, 80 k-points): 10 to 24 s each on 16 vCPUs, summing to 1.9 min.", "Together these used 1.7 vCPU-hours."]}}